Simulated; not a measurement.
{"formula": "Y2SnGe", "space_group": "P2_1/m", "property": "Mössbauer parameters", "of": {"nucleus": "119Sn"}, "method": {"name": "r²SCAN", "program": "dft", "known_error": "In our tests its isomer shifts missed 27 measured ones by 0.12 mm/s on average, and its splittings were typically a quarter off, and too large for tin(II)."}, "notes": ["The parameters are for atoms at rest. Velocities are for the γ ray of 23.87 keV. The splitting has the sign of eQVzz, for the excited level's tabulated quadrupole moment Q of −132 mb (Stone, IAEA, INDC(NDS)-0833, 2021).", "The isomer shift is against CaSnO₃ or SnO₂, from the density at the nucleus by a straight line that is fitted to the measured shifts of 27 sites. How well it ranks similar crystals hasn't been tested.", "Spin–orbit coupling is left out, which can move the gradients at and beside Sn. In our tests it moved some heavy elements' by next to nothing, and Bi's in Bi₂Se₃ by over half."], "structure": {"cell": {"a": 5.998, "b": 4.094, "c": 8.629, "beta": 108.25}, "sites": [["Y", "2e", 0.1924, 0.25, 0.422], ["Y", "2e", 0.72, 0.25, 0.94], ["Sn", "2e", 0.6182, 0.25, 0.2926], ["Ge", "2e", 0.1115, 0.25, 0.797]], "relaxed_in": "r²SCAN", "starting_structure": "a calculated one from the Alexandria database"}, "values": {"sites": {"Sn": {"isomer_shift_mm_per_s": 1.88, "quadrupole_splitting_mm_per_s": 1.42, "Vzz_1e21_V_per_m2": -16.8, "asymmetry": 0.34, "Vzz_axis": "at 89° to its shortest bond (to Ge)"}}}, "ground_state": {"method": "r²SCAN", "program": "dft", "energy_above_hull_meV_per_atom": 16, "magnetic_order": "none"}, "notes_on_the_results": {"notes": ["By Löwdin's projections, Sn's valence shell holds 1.33 s and 3.00 p electrons, of which the p orbital along the axis of Vzz holds 1.15 electrons, and the two across it 0.93 each on average. These counts move charge from anions to cations, so they compare only between sites with like neighbours, and to about 0.03 electron. In our tests such counts followed large changes of a gradient, but not always those of about 10%. In a few test crystals an s electron was worth about +3.6 mm/s of shift, and a p electron −0.4."]}, "run_times": {"this_property": ["r²SCAN single point with electric field gradients, 2 runs (8 atoms): 16 s (968 k-points) and 23 s (1,950 k-points) on 16 vCPUs (AMD EPYC).", "r²SCAN single point (8 atoms, 420 k-points): 12 s on 16 vCPUs (AMD EPYC).", "Together these used 14 vCPU-minutes."]}}